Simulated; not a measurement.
{"formula": "V2O3", "space_group": "C2/c", "property": "thermal expansion", "method": {"name": "the quasi-harmonic approximation to first order (Grüneisen's relation), by finite displacements in r²SCAN+U", "program": "The DFT code for the forces and stresses, with our own scripts for the phonons and their sums", "known_error": "In our test of r²SCAN on 31 insulators without moments, mostly simple and all bonded in three dimensions, which left out unsettled results, the mean coefficient near 300 K was typically 9% from the measured one, and nine in ten were within 20%."}, "notes": ["Wavevectors q are in the reciprocal axes of the conventional cell.", "The remaining notes are on the crystal's structure and ground state.", "In our tests on oxides, the gap in r²SCAN with a U missed measured ones by 0.5 eV on average, and was about as often too wide as too narrow.", "r²SCAN+U can choose the wrong magnetic order, or give one to a crystal that really has none."], "caution": "The crystal's structure or ground state is in some doubt; see the notes after the results.", "structure": {"cell": {"a": 8.631, "b": 5.074, "c": 5.545, "beta": 123.34}, "sites": [["V", "8f", 0.0955, 0.2469, 0.0482], ["O", "4e", 0, 0.0696, 0.25], ["O", "8f", 0.1527, 0.4, 0.7579]], "relaxed_in": "r²SCAN+U (U = 1 eV on V)", "starting_structure": "a measured one from the Crystallography Open Database"}, "values": {"mean_linear_expansion_at_300_K_1e-6_per_K": null}, "ground_state": {"method": "r²SCAN+U", "program": "dft", "energy_above_hull_meV_per_atom": 0, "magnetic_order": "antiferromagnetic"}, "notes_on_the_results": {"notes": ["The expansion isn't settled, since its modes vary too much over the zone: a set of wavevectors and a finer one give mean linear coefficients of 5.3 and 5.1 × 10⁻⁶/K, and differ by up to 2.6 in one direction. The numbers that follow may be far off, and aren't counted as results. The phonons are frozen waves at 2 special wavevectors, in supercells of up to 40 atoms, with the crystal pulled and pushed by up to 0.8%. As a check, a set that samples the zone more coarsely (one special wavevector, in a supercell of 40 atoms) gives a mean coefficient of 5.3 × 10⁻⁶/K and a mean Grüneisen parameter of 1.11, both at 300 K. In one direction the two sets' coefficients differ by up to 2.6 × 10⁻⁶/K. Both sets were chosen by the learned potential PET-OMat, which gives 8.2 × 10⁻⁶/K for the mean coefficient at 300 K, on a structure that the potential relaxed and DFT didn't.", "At 300 K the mean linear coefficient is 5.1 × 10⁻⁶/K: 5.4 along a, 5.8 along b and 1.2 along c. The mean coefficient is 3.5 at 200 K, 5.9 at 400 K, 6.4 at 500 K, 6.8 at 700 K, 7.0 at 1000 K and 7.1 at 1300 K, and averages 6.5 from 300 to 1000 K. The modes and the stiffness are kept as at 0 K, so above 300 K a real crystal's coefficient usually rises further than these do. At 100 K these wavevectors give 0.9, which may be far off, since they stand poorly for the lowest modes.", "At 300 K the coefficient is the mean Grüneisen parameter, 1.06, times the heat capacity, 3.03 J/(K cm³), over three times the bulk modulus, 209.9 GPa by Reuss's bound, all at the volume that zero-point motion gives at 0 K. The first two multiply to the thermal pressure coefficient, by which the pressure rises at fixed volume: 3.20 MPa/K. The full quasi-harmonic approximation, which lets the crystal soften as it swells and here, as a simplification, takes each frequency as a straight line in the strain, gives 5.2 × 10⁻⁶/K, and in insulators tends to overshoot.", "The lowest third of the modes, at 218 cm⁻¹ on average and with 80% of their kinetic energy on V, have a Grüneisen parameter of 0.51, and add 1.0 × 10⁻⁶/K to the mean coefficient. For the middle third (384 cm⁻¹, 70% on O) those are 1.32 and 2.2, and for the highest (555 cm⁻¹, 89% on O) 1.57 and 1.9. In the coarser set of wavevectors the parameters differ from these by up to 0.31, and the frequencies by up to 2%. Modes with a negative Grüneisen parameter cancel 3% of what the rest adds. In the coarser set that share is 0%.", "In so low a symmetry the expansion's principal directions needn't be the cell's axes. The three principal coefficients are 1.1, 5.8 and 8.4 × 10⁻⁶/K at 300 K. The lowest lies at 50° to a, 90° to b and 6° to c, and the highest at 40° to a, 90° to b and 84° to c. At that rate β changes by −0.25° for each 1000 K.", "Zero-point motion changes the static crystal's volume by +0.69%, and warming to 300 K by a further +0.20%, which makes 10.23 Å³ per atom. That takes the bulk modulus from the static crystal's 214.8 GPa to 208.4. The heat capacity at 300 K is 18.7 J/(K·mol of atoms) at constant volume, and 18.7 at constant pressure.", "The calculated modes' frequencies follow, in cm⁻¹ at the volume of 0 K, with each one's Grüneisen parameter under an even pressure in brackets. At q = (1/2, 1/2, 1/2), which stands for 50.0% of the zone: 131 (−0.86), 175 (0.38), 193 (1.35), 197 (−0.01), 221 (0.61), 228 (0.50), 229 (0.50), 236 (0.86), 269 (1.19), 294 (1.51), 302 (1.13), 311 (1.04), 351 (1.41), 368 (1.48), 379 (1.26), 394 (0.74), 402 (1.81), 416 (1.02), 456 (1.50), 458 (1.44), 475 (1.35), 485 (1.82), 489 (2.19), 523 (1.82), 526 (1.47), 545 (1.46), 603 (1.46), 607 (1.51), 646 (1.07), 656 (1.24). At the zone-boundary point q = (1, 0, 0), which stands for 50.0% of the zone: 152 (−0.28), 162 (0.32), 177 (−0.43), 206 (0.75), 218 (1.09), 228 (0.76), 229 (0.06), 257 (0.84), 259 (0.52), 296 (0.89), 328 (1.04), 332 (0.82), 340 (1.43), 357 (1.55), 379 (1.03), 394 (1.46), 397 (1.82), 404 (1.97), 442 (0.86), 460 (1.74), 477 (1.62), 480 (1.94), 490 (2.29), 519 (1.95), 540 (1.16), 548 (1.37), 575 (1.25), 611 (1.43), 631 (1.40), 666 (1.05).", "In DFT the crystal has no imaginary mode at the wavevectors that were calculated for these numbers, near the volume that zero-point motion gives it. It is stable throughout the zone in the learned potential PET-OMat, on a structure that the potential relaxed and DFT didn't. Left out are defects, melting and other changes of phase, and any anharmonicity beyond the modes' shift with strain. The spins are held in their order of 0 K at every temperature, so the change of volume as that order is lost, as in Invar, is left out too, as is their heat capacity. Heat's excitation of an ion's low-lying d or f levels isn't calculated, so where such levels are unequally filled the axes can be far off.", "A separate calculation of its harmonic spectrum, by frozen waves, found no imaginary mode at its own wavevectors.", "The remaining notes are on the crystal's structure and ground state.", "Against the structure on which the magnetic orders were first compared, the lowest one's relaxation strains the crystal by up to 2.5% and shifts atoms by up to 0.07 Å."]}, "run_times": {"this_property": ["The learned potential PET-OMat, relaxation, and quasi-harmonic phonons in supercells (10-atom unit cell): 1.8 min on 4 vCPUs (Intel Xeon).", "r²SCAN+U single point, 302 runs (spin-polarised): from 13 s (20 atoms, 240 k-points) to 5.7 min (40 atoms, 128 k-points) on 16 vCPUs, summing to 11 h.", "Together these used 174 vCPU-hours."]}}